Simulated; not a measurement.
{"formula": "Na3PSe4", "space_group": "I-43m", "property": "infrared spectrum", "method": {"name": "r²SCAN, from the harmonic vibrations at Γ and the Born charges", "program": "dft", "known_error": "In our tests of r²SCAN on 200 measured infrared and Raman lines of 41 crystals, half of the frequencies were within 1.6% and nine in ten within 7%, soft ones worst, but no intensity was compared with a measurement."}, "notes": ["By symmetry, the optical modes are A1 + E, seen in Raman spectra alone; 4T2, seen in both Raman and infrared spectra; and 2T1, seen in neither.", "Only a few kinds of bond are examined in naming a mode's motion, so it may also stretch others.", "The lines are at their harmonic, transverse frequencies. Stability away from Γ wasn't calculated. Intensities are areas, averaged over directions and for a mole of the formula as it's written. A relative one has the largest as 100, and is null where symmetry forbids the line. Only the main shares of the kinetic energy are given.", "The remaining notes are on the crystal's structure and ground state.", "The gap in r²SCAN is typically 20 to 30% too narrow, by our tests."], "values": {"infrared_active_lines": 4, "strongest_line_cm-1": 411, "its_intensity_km_per_mol": 730, "total_intensity_km_per_mol": 1504, "highest_polar_longitudinal_frequency_cm-1": 429, "lines": [{"frequency_cm-1": 70, "symmetry": "T1", "relative_intensity": null, "raman_active": false, "kinetic_energy": "Se 89%", "motion": "turns PSe₄ groups"}, {"frequency_cm-1": 71, "symmetry": "T2", "relative_intensity": 39, "raman_active": true, "kinetic_energy": "Na 87%"}, {"frequency_cm-1": 129, "symmetry": "E", "relative_intensity": null, "raman_active": true, "kinetic_energy": "Se 100%", "motion": "bends PSe₄ groups"}, {"frequency_cm-1": 140, "symmetry": "T1", "relative_intensity": null, "raman_active": false, "kinetic_energy": "Na 89%"}, {"frequency_cm-1": 147, "symmetry": "T2", "relative_intensity": 3, "raman_active": true, "kinetic_energy": "Se 62%, Na 32%", "motion": "bends PSe₄ groups"}, {"frequency_cm-1": 184, "symmetry": "T2", "relative_intensity": 63, "raman_active": true, "kinetic_energy": "Na 64%, Se 35%"}, {"frequency_cm-1": 225, "symmetry": "A1", "relative_intensity": null, "raman_active": true, "kinetic_energy": "Se 100%", "motion": "stretches P–Se symmetrically"}, {"frequency_cm-1": 411, "symmetry": "T2", "relative_intensity": 100, "raman_active": true, "kinetic_energy": "P 83%, Se 17%", "motion": "stretches P–Se antisymmetrically"}]}, "structure": {"cell": {"a": 7.306}, "sites": [["Na", "6b", 0, 0.5, 0.5], ["P", "2a", 0, 0, 0], ["Se", "8c", 0.1758, 0.1758, 0.1758]], "relaxed_in": "r²SCAN", "starting_structure": "a calculated one from the Materials Project"}, "ground_state": {"method": "r²SCAN", "program": "dft", "energy_above_hull_meV_per_atom": 0, "magnetic_order": "none"}, "notes_on_the_results": {"notes": ["The Born charges, as means over directions and each element's atoms, are 1.24 for Na, 2.41 for P and −1.53 for Se. A line's dipole needn't follow from the mean Born charges, since their principal values run from −1.93 to −1.33 for Se. A flat surface's strongest phonon polariton, at which the permittivity is −1, lies at 425 cm⁻¹."]}, "run_times": {"this_property": ["r²SCAN DFPT Γ-point phonons, permittivity and Born charges with their ground state (8 atoms, 5×5×5 k-mesh, further k-points of its own for the field's response): 23 s on 16 vCPUs (AMD EPYC)."]}}